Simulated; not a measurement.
{"formula": "YScTeO6", "space_group": "P-31c", "property": "large polarons", "method": {"name": "r²SCAN, by Fröhlich's model and Feynman's solution of it, from the band masses, the Born charges and the vibrations at Γ", "program": "dft", "known_error": "In our tests on six simple semiconductors and halides, the electrons' coupling lay within 20% of the value that follows from measurements in five (listed by Devreese, arXiv:cond-mat/0004497) and was half of it in CuCl (whose measured phonon we took from memory), and holes, edges of d or f bands and compounds of Pb, Bi or Po weren't tested."}, "notes": ["Spin–orbit coupling is left out. Where an edge is made of the levels of Te, other than s levels, it can change that carrier's mass severalfold, and the other values change with the mass.", "Masses are in electron masses, at the polar phonons' energy from each band edge, and α is the Fröhlich coupling. The model leaves out short-range forces, which can trap a carrier whatever its α.", "The remaining notes are on the crystal's structure and ground state.", "The gap in r²SCAN is typically 20 to 30% too narrow, by our tests."], "structure": {"cell": {"a": 5.288, "c": 9.586}, "sites": [["Y", "2b", 0, 0, 0], ["Sc", "2c", "1/3", "2/3", 0.25], ["Te", "2d", "2/3", "1/3", 0.25], ["O", "12i", 0.0255, 0.3697, 0.6379]], "relaxed_in": "r²SCAN", "starting_structure": "a calculated one from the Alexandria database"}, "values": {"electron_frohlich_coupling": null, "electron_polaron_binding_meV": null, "electron_polaron_mass_m_e": null, "hole_frohlich_coupling": null, "hole_polaron_binding_meV": null, "hole_polaron_mass_m_e": null, "mean_longitudinal_polar_phonon_meV": 69}, "ground_state": {"method": "r²SCAN", "program": "dft", "energy_above_hull_meV_per_atom": 33, "magnetic_order": "none"}, "notes_on_the_results": {"notes": ["ε∞ is 3.76 and ε₀ is 13.7, and 1/ε∞ − 1/ε₀, as a mean over directions, is 0.193. The longitudinal polar modes that screen most lie between 26 and 92 meV. One mean stands for them only roughly.", "Electrons, at M: the conductivity mass is 1.3, and α uses ⟨√m⟩² = 1.5. Summed over the polar modes, α is 3.39, and with a mean phonon of 70 meV the length √(ħ/2mω) is 6.0 Å. The polaron is bound by 248 meV, and its mass is 3.4. With the band's anisotropy, the coupling is taken to add to the polaron's mass as α = 4.01 would in a round band. By direction and band, the masses run from about 0.84 to 4.9 or more, so one mass stands for them only roughly. None of these numbers for the electrons counts as a value, since in r²SCAN another valley at Γ, or a flat stretch of the band, lies within 0.05 eV of their edge, and the model leaves that out.", "Holes, at M: the conductivity mass is 3.7, and α uses ⟨√m⟩² = 5.0. Summed over the polar modes, α is 6.28, and with a mean phonon of 69 meV the length √(ħ/2mω) is 3.3 Å. The polaron is bound by 489 meV, and its mass is 44. By direction and band, the masses run from about 2.4 to 10 or more, so one mass stands for them only roughly. The polaron's binding and mass are unsure, since so strongly coupled a carrier may well trap itself and hop, which a large polaron's model doesn't describe. None of these numbers for the holes counts as a value, since in r²SCAN another valley at Γ, or a flat stretch of the band, lies within 0.05 eV of their edge, and the model leaves that out."]}, "run_times": {"this_property": ["r²SCAN DFPT Γ-point phonons, permittivity and Born charges with their ground state (18 atoms, 48 k-points, further k-points of its own for the field's response): 38 s on 16 vCPUs (Intel Xeon).", "r²SCAN single point with band energies (18 atoms, 48 k-points, bands at 98 k-points): 8 s on 16 vCPUs (AMD EPYC).", "r²SCAN single point with band energies, 2 runs (18 atoms, 48 k-points, bands at 3 k-points): 9 to 10 s each on 4 vCPUs (Intel Xeon).", "Together these used 14 vCPU-minutes."]}}